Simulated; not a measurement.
{"material": "amorphous Co₅₆P₂₁Zr₁₂B₁₁", "nominal_atomic_percent": {"B": 11.0, "Co": 56.0, "P": 21.0, "Zr": 12.0}, "how_its_cells_were_made": "The learned potential PET-OMat-S 1.0 cooled 4 melts of about 100 atoms (starting temperature 3000 to 3600 K) at 82 to 98 K/ps, with its pressure corrected to DFT's, to 45% of their starting temperature, and then to 300 K in a few ps. VASP, in r²SCAN at one k-point, with collinear spin from a ferromagnetic start, then relaxed each glass's atoms and volume at 0 K. So fast a quench leaves more disorder than a real glass has, and the composition may really crystallise or unmix.", "cell": "Number 3 of 4. One cell's values scatter about the glass's.", "atoms_in_the_cell": {"B": 11, "Co": 56, "P": 21, "Zr": 12}, "structure": {"method": "A learned potential's quench, relaxed in r²SCAN by VASP.", "cubic_cell_side_angstrom": 10.536, "positions_angstrom": {"B": [[9.55, 8.48, 8.48], [0.49, 3.09, 6.66], [8.5, 8.17, 5.35], [0.03, 7.23, 7.61], [7.78, 3.18, 10.44], [3.23, 5.47, 8.83], [7.5, 0.8, 7.64], [9.6, 4.35, 2.12], [8.12, 3.44, 1.65], [10.04, 0.15, 5.41], [9.73, 1.08, 1.66]], "Co": [[3.32, 0.23, 7.28], [9.22, 6.66, 9.16], [1.67, 8.65, 2.8], [6.67, 6.28, 8.62], [7.8, 1.44, 1.13], [6.27, 3.88, 1.04], [0.62, 5.2, 1.13], [4.33, 3.7, 8.58], [2.88, 9.88, 10.03], [5.32, 4.68, 3.39], [9.89, 6.76, 5.63], [10.26, 5.69, 3.38], [2.15, 6.07, 2.7], [10.01, 8.99, 4.21], [8.39, 4.11, 8.63], [4.42, 8.71, 5.9], [8.13, 7.88, 7.24], [0.77, 8.61, 9.2], [7.56, 8.74, 3.64], [6.59, 2.7, 7.52], [7.77, 4.95, 2.95], [0.94, 0.99, 0.68], [8.35, 1.72, 9.27], [2.13, 4.3, 9.96], [0.77, 3.4, 2.85], [5.41, 7.68, 10.34], [9.85, 2.89, 0.58], [10.41, 8.97, 6.61], [0.11, 3.01, 8.6], [8.18, 10.04, 5.91], [1.3, 6.25, 8.84], [0.46, 0.47, 3.14], [4.27, 3.93, 5.9], [1.85, 7.23, 6.49], [4.05, 7.15, 8.19], [5.83, 0.27, 6.79], [0.09, 2.0, 5.03], [9.18, 10.3, 8.08], [3.86, 6.36, 4.62], [3.95, 8.63, 1.77], [5.95, 0.0, 2.34], [0.67, 0.77, 7.19], [7.43, 1.7, 5.38], [4.7, 5.47, 10.21], [2.13, 4.16, 7.57], [9.1, 2.0, 6.97], [2.37, 2.17, 6.17], [8.62, 0.47, 3.7], [3.98, 3.2, 0.5], [4.83, 9.51, 8.64], [9.53, 10.12, 0.25], [10.45, 5.08, 7.29], [8.6, 5.07, 0.49], [9.24, 2.52, 3.02], [6.89, 2.64, 3.23], [3.27, 3.38, 2.91]], "P": [[6.07, 9.87, 4.73], [1.91, 2.91, 1.09], [8.47, 6.79, 3.83], [8.28, 5.72, 7.15], [3.68, 8.39, 3.83], [2.61, 8.85, 7.96], [6.31, 3.68, 5.14], [10.38, 4.83, 9.67], [1.11, 7.27, 4.38], [3.51, 5.76, 6.68], [7.45, 6.87, 0.08], [4.43, 2.08, 7.2], [4.97, 9.76, 0.32], [6.29, 4.19, 9.34], [10.45, 1.01, 9.32], [2.07, 1.91, 4.05], [3.97, 5.2, 1.73], [8.09, 9.86, 1.86], [5.15, 2.19, 2.06], [1.13, 9.37, 0.81], [5.98, 8.16, 7.47]], "Zr": [[1.64, 4.61, 4.99], [5.96, 7.08, 2.33], [8.93, 4.1, 5.21], [9.69, 7.64, 1.49], [5.64, 1.51, 9.79], [4.68, 1.56, 4.63], [3.11, 0.52, 1.97], [7.38, 9.31, 9.54], [2.46, 1.85, 9.12], [1.92, 9.91, 5.24], [6.36, 6.34, 5.52], [2.62, 7.13, 0.24]]}}, "density": {"method": "The volume that VASP's r²SCAN gave after the learned potential's quench.", "known_error": "Against 31 measured amorphous metals it was 3% high on average, and its root-mean-square error in a change was 9%.", "g_per_cm3": 7.33}}